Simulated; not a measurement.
{"fragment": "SiCl4", "formula": "SiCl4", "covered_by": "CO*, 8 in the cell, or 6.9 a nm²", "face": "NiSi(111)", "about": "Part of a network of reactions for the thermal atomic layer deposition of NiSi on itself. The slab was cut from the crystal at rev-vdW-DF2's lattice (a = 5.156, b = 3.364, c = 5.600 Å), and is 8.2 Å thick, with its lowest 57% of atoms held and Ni and Si outermost. In rev-vdW-DF2 it had the lowest surface energy, by only 1 to 3%, of 39 endings of 9 low-index faces that aren't polar, each in its smallest cell, at chemical potentials midway between those of the film's equilibria with its two neighbouring solids. In rev-vdW-DF2's tests of this slab with Cl, CO and an adatom, a finer k-mesh than the energies' moved an energy of adsorption by up to 0.01 eV (0.8%), a wider cell (where the site was the same) by 0.009 eV (0.7%), and more held layers by 0.03 eV (2.3%), where the percentages are of those energies' mean size.", "method": "Plane-wave PAW DFT in our DFT code. rev-vdW-DF2 made the structures and vibrations, from starts that learned potentials proposed, and r²SCAN+rVV10, optB88-vdW and RPBE are single points on those structures. optB88-vdW is close kin to rev-vdW-DF2, so their agreement shows little. RPBE has no dispersion, so it binds large fragments too weakly, to the slab and to each other. A star marks what is adsorbed. Energies are electronic, with no zero-point energy unless they say so. PET-MAD ran with D3 dispersion. The slab is Ni42Si48, with its lowest 51 atoms held, in a cell of 1.16 nm² by 27.5 Å, with a dipole correction. Its k-mesh is 2×2 shifted for structures and 3×3 shifted for energies, which are extrapolated from a Gaussian smearing of 0.2 eV. Each energy had a search for lower electronic states. rev-vdW-DF2's also tested for a magnet, and the other methods have spin only where it found one. In a bond or a structure the slab's atoms are marked (s) and the layer's (l), and z is from the slab's highest atom under the layer alone. Atoms count as bonded within 1.22 times the sum of their covalent radii plus 0.1 Å, and hollows of different stacking aren't told apart. Wavenumbers are with the slab held still, so by the reduced mass the stretch of a bond to one of its atoms is too low, by up to about half where that atom is much the lighter. The layer is held still too, so the stretch of a heavy atom's bond to one of its light atoms can be several times too low. The layer's copies are spectators, and whatever the equation names is added to them. Every structure has that same count, which stay whole on the slab but are arranged anew, and its energy is taken against the layer alone, as its own search arranged it, which needn't be the lowest way. What is added can squeeze the spectators into the rest of a small cell, which can cost more than on a wide face at this coverage. Only a metal atom that is added, bare or in a complex, may bond to spectators, and not if one of its ligands is their like. Any other bond to one counts as another species, and so as another step. Whether such a layer would form, or last at a process's temperature, isn't tested here.", "the_layer_alone_in_rev-vdW-DF2": {"copies_by_their_bonds": {"C to 1 Ni": 4, "C to 2 Si": 2, "C to 1 Ni and 3 Si; O to 1 Si": 2}, "it_rebuilds_the_face": "It moves atoms of the slab by up to about 0.9 Å."}, "known_errors": ["Against 9 binding energies of H, O and small molecules on Ru, Rh and Ir, derived from measurements, the mean absolute error was 0.33 eV (29% of the mean size) in rev-vdW-DF2, 0.49 (43%) in r²SCAN+rVV10, 0.33 (29%) in optB88-vdW and 0.29 (25%) in RPBE. In rev-vdW-DF2, all of them were too strong. RPBE's error is mostly that of NH₃ and two alkanes, which it binds too weakly or not at all. In rev-vdW-DF2, 7 differences between them of over 0.2 eV (0.61 on average) were 25% off, and 100% had the right sign. So rev-vdW-DF2 missed our pass mark (0.2 eV and 25%, with differences under 50% off and 85% right in sign). Trends between faces are barely tested. No measured case had a halogen, a precursor or a large ligand, or was on Mo or a compound.", "That check is of clean faces. Among spectators only two values were checked, water's binding among O on Ru and CO's barrier to burning among O on Rh (with 0.44 of a layer, against the measured 0.5), and the mean absolute error was 0.18 eV (20% of the mean size) in rev-vdW-DF2, 0.33 (37%) in r²SCAN+rVV10, 0.18 (21%) in optB88-vdW and 0.27 (30%) in RPBE. These are too few for a pass.", "A lower arrangement may exist. A fragment that is no step's reactant has seldom had such a start.", "Of 161 random states and tops on covered faces, a search twice as long from another seed found one lower by over 0.1 eV for 29 (18%), by 1.12 eV at most, and only a higher one for 25. It found one for 1 of the 2 that had none.", "In 14 random cases with no spin in the narrower cells, VASP's r²SCAN+rVV10 gave the saddles' heights over their two ends within 0.008 eV of this program's on average (1.0% of their mean size), and 0.04 eV at worst."], "search": "The learned potential PET-MAD relaxed 112 starts, and then 64 changes to the lowest. The starts brought the free molecule down onto the layer or into a hole in it, or took its poses from the clean face, so a lower form may lie behind a barrier. Another learned potential relaxed the lowest again. DFT relaxed 5 of the proposed structures.", "reaction": "SiCl4(g) → SiCl4*", "its_energy_eV": {"covered": {"rev-vdW-DF2": -0.51, "r²SCAN+rVV10": -0.56, "optB88-vdW": -0.69, "RPBE": 0.41, "range": "1.10 eV, 203% of their mean size (0.18 eV without RPBE)", "signs": "differ, but only by RPBE's"}, "clean": {"rev-vdW-DF2": -0.41, "r²SCAN+rVV10": -0.44, "optB88-vdW": -0.52, "RPBE": 0.24}}, "rise_from_the_clean_face_eV": {"rev-vdW-DF2": -0.1, "r²SCAN+rVV10": -0.12, "optB88-vdW": -0.17, "RPBE": 0.17, "range": "0.34 eV, 243% of their mean size (0.07 eV without RPBE)", "signs": "differ, but only by RPBE's"}, "in_rev-vdW-DF2": {"bonded": "it lies clear of the slab", "bonded_on_the_clean_face": "no bond to the slab", "bonds_to_the_slab_Å": "none, and the nearest contact is 3.54 Å", "own_bonds_Å": {"Cl1–Si2": 2.05, "Si2–Cl3": 2.04, "Si2–Cl4": 2.03, "Si2–Cl5": 2.03}, "bader_charge_e": 0.02, "bader_charges_e": {"Cl1": -0.72, "Si2": 2.87, "Cl3": -0.72, "Cl4": -0.71, "Cl5": -0.7}, "work_function_eV": {"the_layer_alone": 5.55, "with_it": 5.32}, "wavenumbers_cm-1": "25 26 32 33 39 58 141 144 205 208 209 396 565 587 602", "to_the_nearest_spectators_Å": ["Cl5–O(l) 3.26", "Cl1–O(l) 3.31", "Cl3–O(l) 3.33"], "structure_Å": "Cl1 0.00 0.00 2.84; Si2 -1.33 -1.02 4.02; Cl3 -3.21 -0.81 3.24; Cl4 -1.29 -0.23 5.89; Cl5 -0.81 -2.98 4.06; O(l) 0.10 -3.97 1.09; O(l) 3.27 -0.51 2.86; O(l) -6.23 -1.89 2.34"}, "doubts": ["Some of these results are doubtful; see the notes after them."], "notes_on_the_results": {"doubts": ["SiCl4*, with the layer, moves an atom of the slab by about 0.9 Å, so it doesn't simply lie on the face as that was cut."]}, "run_times": ["a search for a fragment's layers with the learned potential PET-MAD (132 atoms): 4,384 s on 16 vCPUs (AMD EPYC).", "anneals by molecular dynamics, and relaxations with a learned potential, and not DFT (106 atoms): 77 s on one shared H100.", "relaxations with a learned potential, and not DFT, 2 runs (106 to 111 atoms): 1 s each on one shared H100.", "rev-vdW-DF2 relaxation of a slab in our DFT code, 9 runs (106 to 111 atoms): 84 to 1,187 s each on 16 vCPUs (AMD EPYC, Intel Xeon).", "rev-vdW-DF2 single point on a slab in our DFT code, with a search for lower electronic states, 4 runs (106 to 111 atoms): 31 to 518 s each on 16 vCPUs (AMD EPYC).", "a search for a fragment's poses with the learned potential PET-MAD (95 atoms): 1,027 s on 16 vCPUs (AMD EPYC).", "a search for a fragment's poses among spectators with the learned potential PET-MAD (111 atoms): 804 s on 16 vCPUs (Intel Xeon).", "r²SCAN+rVV10 single point on a slab in our DFT code, with a search for lower electronic states, 2 runs (106 to 111 atoms): 245 to 283 s each on 16 vCPUs (Intel Xeon).", "optB88-vdW single point on a slab in our DFT code, with a search for lower electronic states, 2 runs (106 to 111 atoms): 60 to 130 s each on 16 vCPUs (AMD EPYC, Intel Xeon).", "RPBE single point on a slab in our DFT code, with a search for lower electronic states, 2 runs (106 to 111 atoms): 48 to 108 s each on 16 vCPUs (AMD EPYC, Intel Xeon).", "rev-vdW-DF2 force constants of an adsorbate by finite differences in our DFT code (111 atoms): 789 s on 16 vCPUs (Intel Xeon)."]}